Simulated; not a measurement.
{"formula": "ScPaVO6", "space_group": "C2", "property": "orbital make-up of the electronic states", "method": {"name": "r²SCAN, with Löwdin's projections of the states", "program": "our DFT code", "known_error": "In our tests on 61 crystals, our DFT code and VASP agreed within 0.05 eV on a centre and 1 point on a share nine times in ten, but another choice of orbitals often changes a share by 10 to 60% of itself, and typically moves a centre by 0.1 eV, or by 0.3 for an early metal's d and 0.7 for a metal's p."}, "notes": ["Our DFT code projects the states on free atoms' orbitals, made orthogonal by Löwdin's method, and our own script averages over energy, so counts and shares are approximate.", "A shell's centre is the mean energy of the middle 80% of its filled states, over all its element's atoms, and its marks are the means around their 10% and 90% points. Its count includes its share of the bonds, so a formally empty shell has one too.", "What a shell has below the lowest energy that is counted, as in the 2s bands of N, O and F, is left out, so its count can be short.", "Energies are from the valence-band top, and states are counted down to −12 eV. A shell may have gaps between its marks, so its centre is a mean and needn't be a level. Weight in a distant band can pull a mark far out, and the centre too.", "In reality the 5f states of Pa are much changed by spin–orbit coupling and by correlation, which are left out, so their figures are only a rough guide.", "The shares of the highest filled and the lowest empty state are means over any states that are degenerate with them. Those within 0.3 eV can differ, since a flatter band nearby can outweigh that state.", "The rest of the states lies in shells that aren't named, such as most elements' outer s, or in no orbital, as between the atoms. Most metals' empty p shells aren't projected on, so their neighbours' counts and shares take in part of that weight.", "The d shells of Sc and Pa are wide enough to take in part of the neighbours' states, so their weight in the filled states can be too high.", "The remaining notes are on the crystal's structure and ground state.", "Few compounds of Pa have been made, so a missing competing phase is likelier than usual.", "r²SCAN can choose the wrong magnetic order, or give one to a crystal that really has none."], "caution": "The crystal's structure or ground state is in some doubt; see the notes after the results.", "values": {"filled_shells": {"Sc 3d": {"electrons_per_atom": 1.2, "centre_eV": -4.29, "lower_mark_eV": -5.7, "upper_mark_eV": -2.6}, "Pa 6d": {"electrons_per_atom": 1.5, "centre_eV": -4.86, "lower_mark_eV": -5.9, "upper_mark_eV": -2.7}, "Pa 5f": {"electrons_per_atom": 1.4, "centre_eV": -3.49, "lower_mark_eV": -4.9, "upper_mark_eV": -2.1}, "V 3d": {"electrons_per_atom": 2.9, "centre_eV": -3.79, "lower_mark_eV": -5.8, "upper_mark_eV": -0.1}, "O 2p": {"electrons_per_atom": 4.8, "centre_eV": -3.8, "lower_mark_eV": -5.6, "upper_mark_eV": -2.2}}, "shares_within_0.3_eV_of_the_valence_band_top_percent": {"V 3d": 71, "O 2p": 20, "Pa 5f": 5, "Pa 6d": 2, "Sc 3d": 1, "the rest": 2}, "shares_within_0.3_eV_of_the_conduction_band_bottom_percent": {"V 3d": 71, "O 2p": 15, "Pa 5f": 9, "Pa 6d": 2, "Sc 3d": 2, "the rest": 2}, "shares_of_the_highest_filled_state_percent": {"V 3d": 66, "O 2p": 25, "Pa 5f": 4, "Sc 3d": 1, "Pa 6d": 1, "the rest": 2}, "shares_of_the_lowest_empty_state_percent": {"V 3d": 75, "O 2p": 11, "Pa 5f": 7, "Pa 6d": 4, "Sc 3d": 2, "the rest": 1}, "other_spins_edge_below_the_valence_band_top_eV": 1.62, "other_spins_edge_above_the_conduction_band_bottom_eV": 0.58, "top_and_bottom_have_opposite_spins": false}, "structure": {"cell": {"a": 5.179, "b": 8.889, "c": 9.553, "beta": 90.08}, "sites": [["Sc", "4c", 0.0097, 0, 0.2494], ["Pa", "2a", 0, 0.3305, 0], ["Pa", "2b", 0, 0.3302, 0.5], ["V", "4c", 0.0041, 0.6651, 0.2501], ["O", "4c", 0.1413, 0.8137, 0.6404], ["O", "4c", 0.1527, 0.5046, 0.6327], ["O", "4c", 0.156, 0.5129, 0.1413], ["O", "4c", 0.1641, 0.8231, 0.1339], ["O", "4c", 0.1768, 0.1639, 0.6338], ["O", "4c", 0.1908, 0.1638, 0.1318]], "relaxed_in": "r²SCAN", "starting_structure": "a calculated one from the Alexandria database"}, "ground_state": {"method": "r²SCAN", "program": "our DFT code", "energy_above_hull_meV_per_atom": 76, "magnetic_order": "ferromagnetic", "kind_of_order_is_decided_in_this_method": false}, "notes_on_the_results": {"notes": ["The remaining notes are on the crystal's structure and ground state.", "The crystal's relaxation began in space group P312 with 9 atoms in the primitive cell, and didn't keep that symmetry.", "Without a U, the gap in r²SCAN of a compound with moments on an open d shell can be several times too narrow."]}, "run_times": {"this_property": ["Our DFT code, r²SCAN single point with density of states (36 atoms, 96 k-points, 539-point k-mesh for the density of states, spin-polarised): 12 min on 16 vCPUs (Intel Xeon)."]}}